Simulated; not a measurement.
{"formula": "KCu4AsS4", "space_group": "P2_1", "property": "point defect", "of": {"defect": "Ba on K's site"}, "method": {"name": "r²SCAN supercell at one k-point, searched from several starting structures in PBEsol, corrected for its size, and set against HSE06's band edges", "program": "VASP 6.6.1, with our DFT code for the band edges and the permittivity, and pydefect 0.10.1 for the correction"}, "notes": ["Charges from +1 to −1 were calculated, in a supercell of 80 atoms whose images lie 12.1 Å apart. There, at one mean-value k-point, away from Γ, VASP relaxed eleven defect structures with PBEsol, and then, with r²SCAN, the best at each charge that the defect held. A relaxation stops, often at its first step in the second functional, once it is predicted to gain under 4 meV more in the first or 8 meV in the second, and that gain is counted. One that runs out of steps may have up to 50 meV left. The size correction (after Kumagai and Oba) uses a static permittivity of 9.0 to 13.6 by axis.", "This Ba has its usual valence at a charge of +1, so at −1 the last electrons may be trapped on the host's atoms beside it. Only the nearest neighbours are listed, so longer bonds may be left out.", "The remaining notes are on the crystal's structure and ground state.", "r²SCAN puts Cu's and Ag's filled d levels too high, so such a compound's gap is typically 0.6 to 1.1 eV too narrow, and can close."], "caution": "Some of these results are doubtful; see the notes after them.", "structure": {"cell": {"a": 6.498, "b": 6.388, "c": 9.571, "beta": 102.97}, "sites": [["K", "2a", 0.1749, 0, 0.1363], ["Cu", "2a", 0.1347, 0.4907, 0.3889], ["Cu", "2a", 0.2065, 0.143, 0.5462], ["Cu", "2a", 0.4242, 0.1156, 0.8739], ["Cu", "2a", 0.48, 0.8543, 0.514], ["As", "2a", 0.3014, 0.6392, 0.7474], ["S", "2a", 0.0375, 0.4421, 0.6017], ["S", "2a", 0.1138, 0.9059, 0.8082], ["S", "2a", 0.3438, 0.4379, 0.9481], ["S", "2a", 0.4391, 0.622, 0.341]], "relaxed_in": "r²SCAN", "starting_structure": "a measured one from the Crystallography Open Database"}, "values": {"host_band_gap_eV": 2.25, "stable_charges": [1, -1], "further_charges_may_be_stable": true, "transition_levels": [{"charges": "+1/-1", "above_valence_band_eV": 1.69, "below_conduction_band_eV": 0.55}], "formation_energy_with_fermi_level_at_valence_band_top_eV": {"+1": -0.42, "0": 1.32, "-1": 2.96}, "formation_energy_with_fermi_level_in_mid_gap_eV": 0.7, "growth_for_these_energies": {"favours_the_defect": "most", "chemical_potentials_from_elements_at_0_K_eV": {"Ba": -4.33, "K": -2.14}, "in_equilibrium_with": ["the phases into which the crystal would decompose, in its place", "solid Cu₉As₄S₁₂ (structure by analogy)", "solid CuAsS from the Materials Project", "solid KCu₂S₂ from the Materials Project", "solid KCu₃S₂ (structure by analogy)", "solid BaCu₃S₃ from Alexandria"]}, "capture_of_a_carrier": {"charge_before": -1, "captures": "hole", "zero_phonon_line_eV": 1.64, "relaxation_energy_eV": 0.31, "mean_phonon_energy_meV": 16, "huang_rhys_factor": 19.5, "classical_barrier_to_nonradiative_capture_eV": 1.42, "emission_peak_if_radiative_eV": 1.33, "emission_width_at_300_K_eV": 0.3}}, "ground_state": {"method": "r²SCAN", "program": "our DFT code", "energy_above_hull_meV_per_atom": 21, "magnetic_order": "none"}, "notes_on_the_results": {"notes": ["Aligned by the mean electrostatic potential, HSE06's valence-band top lies 0.67 eV below r²SCAN's, and its conduction-band bottom 0.13 eV above r²SCAN's, whose gap is 1.44 eV with the supercell's settings. Unless it is said below, a deep level stays put while those edges move, so its depth changes by that edge's shift.", "The level (+1/−1) takes more than one electron at once, but there the charge 0 lies 0.05 eV higher, so near that a negative U isn't shown.", "At a charge of +1, it has 7 S at 3.12 to 3.53 Å, 2 Cu at 3.34 to 3.60 Å and 2 As at 3.48 to 3.67 Å, where K had 7 S at 3.13 to 3.63 Å, 2 Cu at 3.36 to 3.60 Å and 2 As at 3.45 to 3.63 Å. At a charge of −1, it has 7 S at 3.03 to 3.62 Å, 1 Cu at 3.51 Å and 1 As at 3.63 Å, where K had 7 S at 3.13 to 3.63 Å, 2 Cu at 3.36 to 3.60 Å and 2 As at 3.45 to 3.63 Å (of which 1 Cu is now 3.86 Å away and 1 As is now 3.92 Å away), and one As atom has moved 0.8 Å away from the defect's site.", "These energies put the crystal 21 meV per atom above its competing phases of other formulas, which is within the functional's error, so it is taken as level with them, which narrows the chemical potentials' range or fixes them.", "At a charge of −1 the defect can capture a hole from the valence-band top, which frees 1.64 eV. The atoms then move, by 6.8 amu^½ Å in mass-weighted distance, and give 0.31 eV to phonons, so the emission peaks at 1.33 eV. Of that relaxation, 0.05 eV is the correction for the cell's size, mostly for the ions' polarisation beyond it. The motion and its forces are only those within the cell. By the forces that set off that motion, the phonons' mean energy is 16 meV, and so the Huang–Rhys factor is 19. That makes the band 0.17 eV wide at half its height in the cold, and 0.30 eV at 300 K. The two states' parabolas cross 1.4 eV up, which is the classical barrier to capture without light. Any error in HSE06's gap passes into these energies. This capture is at the level (0/−1), 1.64 eV above the valence-band top and 0.60 eV below the conduction-band bottom. That isn't among the levels above, since the state at a charge of 0 misses being stable by 0.05 eV where it comes nearest. In that state, with one unpaired electron and 43% of the atoms' spin on one As, it has 7 S at 3.08 to 3.61 Å, 2 Cu at 3.48 to 3.76 Å and 2 As at 3.54 to 3.70 Å, where K had 7 S at 3.13 to 3.63 Å, 2 Cu at 3.36 to 3.60 Å and 2 As at 3.45 to 3.63 Å. Stiff modes rule the phonons' mean energy, so the Huang–Rhys factor is a lower bound. In our tests in GaN, this method's emission peaks were 0.15 to 0.9 eV too low.", "These further numbers aren't settled. At a charge of 0 the search for a trapped electron found one that is bound by 0.65 eV, but only 23% of it lies on its leading atom. The distortion that traps the electron costs 0.60 eV, so that its light would peak at 0.99 eV.", "With the Fermi level less than 0.42 eV above the valence-band top its energy is below zero, so it would form until it had pushed the Fermi level back."], "on_the_method": {"known_error": "Twenty donors' levels were 0.15 eV from measured ones on average, but the seven deeper than 0.1 eV were 0.4 off and the worst 1.4; formation energies were 0.5 eV off for Schottky and Frenkel pairs, nearly all in halides, and a like calculation of neutral oxygen vacancies was 0.8 eV off."}}, "run_times": {"this_property": ["Our DFT code, r²SCAN single point (20 atoms, 24 k-points): 24 s on 4 vCPUs (AMD EPYC).", "Our DFT code, HSE06 single point with band energies (20 atoms, 48 k-points, bands at 4 k-points): 4.7 min on 32 vCPUs (AMD EPYC).", "Our DFT code, r²SCAN single point with band energies (20 atoms, 48 k-points, bands at 4 k-points): 16 s on 4 vCPUs (AMD EPYC).", "Our DFT code, r²SCAN DFPT Γ-point phonons, permittivity and Born charges with their ground state (20 atoms, 60 k-points, further k-points of its own for the field's response): 3.3 min on 16 vCPUs (AMD EPYC).", "pydefect, finite-size charge corrections, 19 runs: 2 to 5 s each on 4 vCPUs, summing to 55 s.", "Its runs, timed or not, include those on the perfect crystal, and any on an element, but not those behind its hull of competing phases."]}}